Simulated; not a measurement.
{"title": "Selective deposition: a molecule's loss from a full layer of EtI [iodoethane] on amorphous HfO₂ with 6.7 OH per nm², by H₂O [water]", "notation": "A star marks what is bound to the surface. Where an atom or a bond is called the face's, it may be the layer's.", "scope": "Only a few sorts of loss were searched, and “the by-product” is whatever leaves the layer. No other isomer of what leaves was searched.", "series": [{"series": "Selective deposition: a molecule's loss from a layer of EtI [iodoethane] on each surface, by H₂O [water]", "what_changes": "the surface"}, {"series": "Selective deposition: a molecule's loss from a layer of each inhibitor on amorphous HfO₂ with 6.7 OH per nm², by H₂O [water]", "what_changes": "the inhibitor"}, {"series": "Selective deposition: a molecule's loss from a layer of EtI [iodoethane] on amorphous HfO₂ with 6.7 OH per nm², by each co-reactant", "what_changes": "the co-reactant"}], "method": {"slab": "The slab was cut from a glass that the learned potential PET-MAD-S 1.6 quenched from the melt, and that r²SCAN+rVV10 relaxed to zero stress. Its lower part is held, and carries three split water molecules. That potential placed the water, and annealed the slab, and r²SCAN+rVV10 then chose among several forms. It carries a layer of C₂H₅ and I from EtI, held by C–O bonds (EtI → C₂H₅* + I*), with 2 in the cell, or 1.7 per nm². Learned potentials proposed that packing, and it's full by our own criterion. For each sort of loss up to three molecules were tried, from the half that the potential finds better held (or the nearest pairs, for a disulfide), and the easiest is given. A weaker one may go sooner, and the last ones later. For this record DFT relaxed all but the 49 held atoms of the slab's 121 (Hf₂₈C₄H₂₄O₆₃I₂), in a periodic cell of 11.05 by 10.82 Å at 92° (1.19 nm²) that is 30 Å high.", "dft": "Plane-wave PAW DFT in our DFT code, with a cutoff of 540 eV (around which the plane waves fade out), the Γ point alone, Gaussian smearing of 0.01 eV and a dipole correction. Each gas is one molecule in a box, at the same cutoff. Structures were converged on r²SCAN+rVV10's own forces, to 0.03 eV/Å unless a doubt says otherwise, by our optimiser, in which a learned potential only chooses the next point. Each energy is then a single point with a search for lower electronic states, magnetic ones included. The values in HSE06-D3(BJ), optB88-vdW, rev-vdW-DF2 and ωB97M-V are such single points on r²SCAN+rVV10's structures, and not those methods' own minima or saddles. VASP 6.6.1 repeated r²SCAN+rVV10's single points, with its own PAW datasets and a cutoff of 600 eV.", "search_for_poses": "The bound state is the lowest unreacted one that the searches for reactions met, so only places near the reacting sites were tried.", "search_for_reactions": "The sorts of reaction were chosen by rule, from the molecule's groups and the face's sites. Each was searched with the potential PET-MAD (PET-MAD-S 1.6, learned from r²SCAN without spin), with D3(BJ) added, from many docked starts at a few sites of each kind, by climbing from half-made bonds and by driving them. DFT followed the likeliest paths of the likeliest sorts, going by their tops and by how firmly their products are held. A product is its own path's, and a lower one may lie at another site. A saddle has a negative curvature in DFT, and was followed down on both sides. No barrier was searched for between the gas, the bound state and a path's own start. A lower path, or another reaction altogether, may exist.", "warnings": "The optimiser's points go through the program's interface for dynamics, which can warn of a trajectory's energy whenever the search jumps to an unrelated structure. A real change of electronic state at a given structure shows against its single point, and is then listed as a doubt.", "states": "All of these are r²SCAN+rVV10's, unless a key names another method. An atom's number is its place in the cell, and a bonded neighbour is any atom within about 1.3 times the sum of the covalent radii, which at a saddle can be a mere contact. Energies count from the surface before the step, with any arriving gas far away. An imaginary wavenumber is from DFT's curvature along a direction that the optimiser's model gave, so its size is a lower limit. A slab's gap and edges are those of the whole thin slab at its k-points, surface states and underside included, so they aren't the material's own. Where a molecule has no bound empty level, its LUMO is a state of its box. The dipole is the whole cell's, and is positive where its positive end is on top. Lists of vibrations hold the other atoms still, and so can give a smaller imaginary one. Positions are those of the molecule and the atoms that hold it, with the vacuum along +z."}, "known_errors": ["This method's transition states missed our check against measurements: r²SCAN+rVV10 put 18 of 19, mostly of small molecules on silicon and metals, lower against the gas than experiments do, and was off by 0.38 eV on average (76% of their mean size, or 3.7 decades in a rate at 250 °C), and rev-vdW-DF2 by 0.30 eV (59%). A second check judged r²SCAN+rVV10's mean errors by pass marks that we fixed beforehand. Its measurements are mostly of small molecules, and its desorptions mostly of weakly bound ones, near 200 K. The 55 free-energy barriers to desorption from metals were 22% off, mostly too high, which passes, but is no better than guessing one value for all (rev-vdW-DF2 was 30% off, mostly too low, and misses). Without Au and Ag r²SCAN+rVV10's error is 32%, which would miss. The 31 on bare oxides and graphite were 18% off, which passes (rev-vdW-DF2 was 29% off, and misses). The 20 prefactors of desorption were 1.5 decades off, mostly too high, which only just passes, but is no better than guessing one value for all. The 16 free-energy barriers to a first reaction on metals were 26% off, mostly too low, which misses (rev-vdW-DF2 was 26% off, mostly too low, and misses). The 14 free-energy barriers to a layer's decomposition on metals were 51% off, mostly too high, which misses, and is no better than guessing one value for all (rev-vdW-DF2 was 50% off, and misses). The worst was four times too high, in a perfect layer that left its fragments no free site, and 3 more layers gave no value. The 10 chances that a precursor reacts at a collision were 4.2 decades off, too high in 8, which misses, and is no better than guessing one value for all (rev-vdW-DF2 was 4.0 decades off, too high in 8, and misses). About half of those references are our estimates from the dose that saturates a face, whereas the calculation is for its best site. The 12 chances that H₂ or CH₄ reacts at a collision with a metal were 1.6 decades off, too high in 12, which passes (rev-vdW-DF2 was 1.0 decades off, too high in 10, and passes). The 43 full layers' densities were 27% off, which misses. On metals the outcome was right for 42 of 43 molecules that react on heating, and 18 of 27 that leave whole, which misses. Another 5 of its slowest cases hadn't ended. No rate was checked for a precursor of Mo, Ru or Hf, on a native oxide, or for any precursor on a layer.", "Outside the rates, energies are electronic ones, extrapolated to no smearing, with no zero-point, thermal or entropy terms and no spin–orbit coupling. They hold for this slab and coverage, and the slab's size wasn't varied for this case.", "The layer is one small, perfect patch, and its neighbours' rearranging adds noise to every energy. A molecule beside a gap, a step or an earlier loss may go much sooner. One that has made further bonds to the face or to its neighbours, which this layer leaves out, may go much later.", "These are calculated steps on ideal slabs, and no forecast of whether or where a film grows, even where the methods agree. A rule that we built on such steps called 22 of 50 published cases of selective deposition rightly (44%), where always saying “no selectivity” gets 25."], "doubts": ["This is one patch of 1.2 nm² of one glass, whose sites differ from each other and from other patches'."], "binding": {"value": {"quantity": "adsorption energy, which is negative where it binds. With its sign turned it's the barrier to desorption, if none lies in the way of adsorption", "eV": {"r²SCAN+rVV10": -0.87, "HSE06-D3(BJ)": -0.7, "optB88-vdW": -0.71, "rev-vdW-DF2": -0.67, "ωB97M-V": -0.8, "r²SCAN+rVV10 in VASP": -0.88}, "agreement": "The slab's 5 methods with dispersion agree on the sign, and span 0.20 eV, or 23% of r²SCAN+rVV10's value."}, "held_by": "1 bond between its O and the face's Hf", "shortest_distances_Å": {"its O to the face's Hf": 2.38}, "states": {"the surface alone": {"bonded_neighbours_Å": {"Hf74": "O51 2.02, O66 2.03, O58 2.07, O72 2.15, O82 2.20, O77 2.23, O97 2.46"}, "bader_charges_e": {"Hf74": 2.75}, "gap_eV": {"r²SCAN+rVV10": 3.73, "HSE06-D3(BJ)": 4.53}, "band_edges_from_the_vacuum_eV": {"r²SCAN+rVV10": {"highest_filled": -6.0, "lowest_empty": -2.27}, "HSE06-D3(BJ)": {"highest_filled": -6.39, "lowest_empty": -1.85}}, "dipole_e_Å": -0.12}, "the free molecule": {"bonded_neighbours_Å": {"O122": "H123 0.96, H124 0.96", "H123": "O122 0.96"}, "bader_charges_e": {"O122": -1.13, "H123": 0.57}, "homo_lumo_gap_eV": {"r²SCAN+rVV10": 7.22, "HSE06-D3(BJ)": 7.97}}, "the bound molecule": {"bonded_neighbours_Å": {"Hf74": "8 O at 2.04 to 2.45", "O122": "H123 0.97, H124 0.97, Hf74 2.38", "H123": "O122 0.97"}, "bader_charges_e": {"Hf74": 2.76, "O122": -1.21, "H123": 0.61, "sum over the atoms from the gas": 0.01}, "gap_eV": {"r²SCAN+rVV10": 3.98, "HSE06-D3(BJ)": 4.78}, "dipole_e_Å": 0.0}}, "vibrations": {"method": "r²SCAN+rVV10, harmonic, with imaginary wavenumbers written as negative", "moving_atoms": "H4O2", "zero_point_energy_less_the_reactants_eV": 0.09, "wavenumbers_per_cm": [3815, 3689, 3603, 1656, 1613, 1226, 963, 773, 694, 653, 537, 404, 307, 303, 245, 205, 148, 139]}, "positions_Å": "Hf74 4.45 12.40 16.05; O122 4.53 12.07 18.40; H123 5.44 11.76 18.52; H124 4.47 12.91 18.89"}, "reactions": [{"sort": "the group's removal with the co-reactant", "equation": "C₂H₅* + H₂O → C₂H₆O + H*", "reacting_bonds": {"where_the_path's_search_began": "with its proton passed on by an OH bonded to two Hf, for the first molecule that was tried", "bonds_to_form": ["C107–O122", "H123–O77", "H105–O100"], "bonds_to_break": ["O122–H123", "C107–O100", "O77–H105"]}, "outcome": "One saddle was found on the path.", "values": [{"quantity": "barrier, from the bound molecule to the highest saddle", "eV": {"r²SCAN+rVV10": 1.9, "HSE06-D3(BJ)": 2.02, "optB88-vdW": 1.67, "rev-vdW-DF2": 1.7, "ωB97M-V": 2.08, "r²SCAN+rVV10 in VASP": 1.91}, "agreement": "The slab's 5 methods with dispersion span 0.41 eV, or 22% of r²SCAN+rVV10's value."}, {"quantity": "energy of the highest saddle, from the reactants apart", "eV": {"r²SCAN+rVV10": 1.03, "HSE06-D3(BJ)": 1.31, "optB88-vdW": 0.96, "rev-vdW-DF2": 1.03, "ωB97M-V": 1.28, "r²SCAN+rVV10 in VASP": 1.03}, "agreement": "The slab's 5 methods with dispersion agree on the sign, and span 0.35 eV, or 34% of r²SCAN+rVV10's value."}, {"quantity": "reaction energy with all the products on the surface, from the reactants apart", "eV": {"r²SCAN+rVV10": -0.87, "HSE06-D3(BJ)": -0.72, "optB88-vdW": -0.75, "rev-vdW-DF2": -0.71, "ωB97M-V": -0.81, "r²SCAN+rVV10 in VASP": -0.88}, "agreement": "The slab's 5 methods with dispersion agree on the sign, and span 0.16 eV, or 18% of r²SCAN+rVV10's value."}, {"quantity": "reaction energy with the by-product in the gas, from the reactants apart", "eV": {"r²SCAN+rVV10": 0.22, "HSE06-D3(BJ)": 0.26, "optB88-vdW": 0.27, "rev-vdW-DF2": 0.18, "ωB97M-V": 0.29, "r²SCAN+rVV10 in VASP": 0.22}, "agreement": "The slab's 5 methods with dispersion agree on the sign, and span 0.11 eV, or 50% of r²SCAN+rVV10's value."}, {"quantity": "desorption energy of the by-product, which includes the surface's relaxation afterwards, with no barrier searched for", "eV": {"r²SCAN+rVV10": 1.08, "HSE06-D3(BJ)": 0.98, "optB88-vdW": 1.02, "rev-vdW-DF2": 0.89, "ωB97M-V": 1.1, "r²SCAN+rVV10 in VASP": 1.1}, "agreement": "The slab's 5 methods with dispersion agree on the sign, and span 0.21 eV, or 19% of r²SCAN+rVV10's value."}], "states": [{"state": "the path's start", "is": "a minimum", "energy_eV": -0.87, "lengths_Å": {"C107–O122": 4.89, "H123–O77": 2.31, "H105–O100": 3.26, "O122–H123": 0.97, "C107–O100": 1.43, "O77–H105": 0.96}, "bonded_neighbours_Å": {"O77": "H105 0.96, Hf73 2.12, Hf74 2.26", "O100": "H101 1.22, C107 1.43, Hf71 2.10", "H105": "O77 0.96", "C107": "H111 1.09, H112 1.09, O100 1.43, C106 1.51", "O122": "H123 0.97, H124 0.97, Hf74 2.38", "H123": "O122 0.97"}, "bader_charges_e": {"O77": -1.29, "O100": -1.24, "H105": 0.59, "C107": 0.54, "O122": -1.21, "H123": 0.61, "sum over the atoms from the gas": 0.01}, "gap_eV": {"r²SCAN+rVV10": 3.98, "HSE06-D3(BJ)": 4.78}, "dipole_e_Å": 0.0, "other_bonds_since_the_reactants": "Hf74–O122 formed"}, {"state": "the saddle", "is": "a saddle", "energy_eV": 1.03, "lengths_Å": {"C107–O122": 1.96, "H123–O77": 1.75, "H105–O100": 3.59, "O122–H123": 0.99, "C107–O100": 2.07, "O77–H105": 0.97}, "angles_deg": {"H123–O122–C107": 94, "O100–C107–O122": 162, "O122–H123–O77": 159, "H105–O77–H123": 102, "C107–O100–H105": 55, "O77–H105–O100": 112}, "imaginary_wavenumber_per_cm": 456, "bonded_neighbours_Å": {"O77": "H105 0.97, Hf73 2.19, Hf74 2.31", "O100": "H101 1.00, Hf71 2.02", "H105": "O77 0.97", "C107": "H111 1.07, H112 1.08, C106 1.49", "O122": "H124 0.98, H123 0.99", "H123": "O122 0.99"}, "bader_charges_e": {"O77": -1.3, "O100": -1.23, "H105": 0.58, "C107": 0.21, "O122": -1.11, "H123": 0.63}, "gap_eV": {"r²SCAN+rVV10": 3.99, "HSE06-D3(BJ)": 4.81}, "dipole_e_Å": -0.05}, {"state": "the path's end", "is": "a minimum", "energy_eV": -0.87, "lengths_Å": {"C107–O122": 1.44, "H123–O77": 0.97, "H105–O100": 0.97, "O122–H123": 2.4, "C107–O100": 4.73, "O77–H105": 2.15}, "bonded_neighbours_Å": {"O77": "H123 0.97, Hf73 2.13, Hf74 2.38", "O100": "H105 0.97, H101 1.08, Hf71 2.16", "H105": "O100 0.97", "C107": "H111 1.09, H112 1.09, O122 1.44, C106 1.51", "O122": "H124 0.97, C107 1.44, Hf74 2.34", "H123": "O77 0.97"}, "bader_charges_e": {"O77": -1.3, "O100": -1.28, "H105": 0.62, "C107": 0.5, "O122": -1.19, "H123": 0.58}, "gap_eV": {"r²SCAN+rVV10": 3.95, "HSE06-D3(BJ)": 4.75}, "dipole_e_Å": 0.04, "other_bonds_since_the_reactants": "Hf74–O122 formed"}, {"state": "the surface after the step", "is": "a minimum", "lengths_Å": {"H123–O77": 0.97, "H105–O100": 0.96, "O77–H105": 2.56}, "bonded_neighbours_Å": {"O77": "H123 0.97, Hf73 2.14, Hf74 2.31", "O100": "H105 0.96, Hf71 2.07", "H105": "O100 0.96", "H123": "O77 0.97"}, "bader_charges_e": {"O77": -1.31, "O100": -1.27, "H105": 0.59, "H123": 0.58}, "gap_eV": {"r²SCAN+rVV10": 3.89, "HSE06-D3(BJ)": 4.69}, "band_edges_from_the_vacuum_eV": {"r²SCAN+rVV10": {"highest_filled": -6.3, "lowest_empty": -2.4}, "HSE06-D3(BJ)": {"highest_filled": -6.68, "lowest_empty": -1.99}}, "dipole_e_Å": -0.22, "other_bonds_since_the_reactants": "H101–O103 formed, and O100–H101 parted"}, {"state": "the leaving gas", "is": "a molecule of C₂H₆O", "lengths_Å": {"C107–O122": 1.42}, "bonded_neighbours_Å": {"C107": "H111 1.09, H112 1.10, O122 1.42, C106 1.52", "O122": "H124 0.96, C107 1.42"}, "bader_charges_e": {"C107": 0.58, "O122": -1.11}, "homo_lumo_gap_eV": {"r²SCAN+rVV10": 6.38, "HSE06-D3(BJ)": 6.99}}], "vibrations_at_its_top": {"method": "r²SCAN+rVV10, harmonic, with imaginary wavenumbers written as negative", "moving_atoms": "C2H9O3", "zero_point_energy_less_the_reactants_eV": 0.14, "wavenumbers_per_cm": [3760, 3544, 3313, 3286, 3182, 3137, 3121, 3047, 3035, 1670, 1481, 1477, 1443, 1385, 1222, 1218, 1192, 1092, 1085, 983, 958, 902, 836, 778, 760, 655, 565, 441, 409, 364, 333, 325, 293, 273, 235, 177, 151, 143, 111, 88, 76, -458]}, "positions_Å": {"the saddle": "Hf71 7.51 6.62 15.40; Hf73 7.57 11.15 15.25; Hf74 4.40 12.45 15.95; O77 5.91 10.84 16.65; O100 7.35 7.11 17.36; H101 6.65 6.60 17.85; H105 5.41 10.02 16.53; C106 7.69 8.24 19.84; C107 7.15 8.79 18.57; H108 8.47 8.89 20.23; H109 8.14 7.26 19.64; H110 6.91 8.13 20.58; H111 6.12 8.64 18.31; H112 7.80 9.25 17.84; O122 6.60 10.54 19.24; H123 6.23 10.83 18.37; H124 7.40 11.11 19.30", "the surface after the step": "Hf71 7.46 6.65 15.35; Hf73 7.57 11.14 15.26; Hf74 4.44 12.38 15.96; O77 6.01 10.86 16.70; O100 6.96 7.52 17.16; H105 6.73 8.45 17.19; H123 6.33 11.08 17.58"}, "notes_on_the_results": {"doubts": ["By the surface after the step, O100–H101 parted too. The energies include that."]}}], "rates": {"about": "Rates are by transition-state theory, from each named method's energies on r²SCAN+rVV10's structures, with a value for each temperature. The spread is the range of the methods' logarithms. rev-vdW-DF2 and optB88-vdW are close kin, so their agreement shows little. Gases are ideal, with their translation, rigid rotation, symmetry number and spin. Calculated vibrations are r²SCAN+rVV10's harmonic ones, of the whole molecule and of the surface's light atoms that it engages. A small imaginary one counts as real, and any under 50 cm⁻¹ is raised to that. Every site is taken to cover 0.2 nm², to match the calculated one, to ignore its neighbours and to trap each molecule that strikes it while it's empty. Desorption follows from that by detailed balance. “At once” marks a constant over kT/h, about 10¹³ s⁻¹, where this theory fails and no spread is given. A reaction's rate is how fast an unreacted site is converted for good, if that were its only reaction. A layer's group that leaves as a molecule counts as lost only once it's in the gas. The rate includes the wait for a molecule, so it can't exceed the collisions, and methods that all reach that limit may still differ on the barrier. Tunnelling, other conformers and a weakly bound molecule's free gliding are left out, so the spread isn't the whole error. These are single steps on an ideal face, and not rates of growth.", "celsius": [150, 250, 350, 450], "gas_pressure_Pa": 10, "log10_collisions_with_a_site_per_second": [4.8, 4.7, 4.7, 4.7], "the_whole_molecule": {"vibrations": "calculated", "entropy_of_adsorption_J_per_mol_K_at_250_C_and_1_bar": -146, "desorption": {"log10_prefactor_per_second_at_250_C": 16.2, "arrhenius_activation_energy_eV_at_250_C": {"r²SCAN+rVV10": 0.77, "rev-vdW-DF2": 0.58, "optB88-vdW": 0.62, "HSE06-D3(BJ)": 0.61, "ωB97M-V": 0.7}, "log10_rate_constant_per_second": {"r²SCAN+rVV10": [6.9, 8.7, 9.9, 10.7], "rev-vdW-DF2": [9.3, 10.6, 11.5, 12.1], "optB88-vdW": [8.8, 10.2, 11.2, 11.8], "HSE06-D3(BJ)": [8.9, 10.3, 11.2, 11.9], "ωB97M-V": [7.8, 9.4, 10.5, 11.2], "spread": [2.4, 1.9, 1.6, 1.4]}}, "log10_share_of_sites_taken_if_it_did_not_react": {"r²SCAN+rVV10": [-2.1, -4.0, -5.2, -6.1], "rev-vdW-DF2": [-4.5, -5.9, -6.8, -7.4], "optB88-vdW": [-4.0, -5.5, -6.5, -7.2], "HSE06-D3(BJ)": [-4.1, -5.5, -6.5, -7.2], "ωB97M-V": [-3.0, -4.6, -5.8, -6.5], "spread": [2.4, 1.9, 1.6, 1.3]}}, "reactions": [{"equation": "C₂H₅* + H₂O → C₂H₆O + H*", "vibrations": "calculated", "over_its_transition_state_from_the_bound_molecule": {"log10_prefactor_per_second_at_250_C": 12.5, "arrhenius_activation_energy_eV_at_250_C": {"r²SCAN+rVV10": 1.96, "rev-vdW-DF2": 1.76, "optB88-vdW": 1.73, "HSE06-D3(BJ)": 2.08, "ωB97M-V": 2.14}, "log10_rate_constant_per_second": {"r²SCAN+rVV10": [-10.9, -6.4, -3.4, -1.2], "rev-vdW-DF2": [-8.5, -4.5, -1.8, 0.2], "optB88-vdW": [-8.1, -4.2, -1.5, 0.4], "HSE06-D3(BJ)": [-12.2, -7.5, -4.3, -2.0], "ωB97M-V": [-13.0, -8.1, -4.8, -2.4], "spread": [4.9, 3.9, 3.3, 2.8]}}, "log10_reverse_rate_constant_per_second": {"r²SCAN+rVV10": [-9.9, -5.6, -2.6, -0.4], "rev-vdW-DF2": [-8.1, -4.1, -1.3, 0.7], "optB88-vdW": [-7.7, -3.7, -1.0, 0.9], "HSE06-D3(BJ)": [-11.6, -6.9, -3.7, -1.4], "ωB97M-V": [-12.2, -7.4, -4.1, -1.7], "spread": [4.5, 3.7, 3.1, 2.6]}, "desorption_of_its_by_product": {"log10_prefactor_per_second_at_250_C": 17.4, "arrhenius_activation_energy_eV_at_250_C": {"r²SCAN+rVV10": 0.96, "rev-vdW-DF2": 0.77, "optB88-vdW": 0.9, "HSE06-D3(BJ)": 0.86, "ωB97M-V": 0.98}, "log10_rate_constant_per_second": {"r²SCAN+rVV10": [5.9, 8.1, 9.6, 10.6], "rev-vdW-DF2": [8.2, 10.0, 11.2, 12.0], "optB88-vdW": [6.6, 8.7, 10.1, 11.1], "HSE06-D3(BJ)": [7.1, 9.1, 10.4, 11.3], "ωB97M-V": [5.7, 8.0, 9.5, 10.5], "spread": [2.5, 2.0, 1.7, 1.5]}}, "log10_chance_that_a_colliding_molecule_reacts_before_it_leaves": {"r²SCAN+rVV10": [-17.8, -15.1, -13.3, -11.9], "rev-vdW-DF2": [-17.8, -15.1, -13.3, -11.9], "optB88-vdW": [-16.9, -14.4, -12.6, -11.4], "HSE06-D3(BJ)": [-21.1, -17.8, -15.5, -13.8], "ωB97M-V": [-20.7, -17.5, -15.3, -13.6], "spread": [4.2, 3.4, 2.9, 2.4]}, "log10_rate_per_site_per_second": {"r²SCAN+rVV10": [-13.0, -10.4, -8.6, -7.2], "rev-vdW-DF2": [-13.0, -10.4, -8.6, -7.2], "optB88-vdW": [-12.1, -9.6, -7.9, -6.7], "HSE06-D3(BJ)": [-16.3, -13.0, -10.8, -9.2], "ωB97M-V": [-16.0, -12.8, -10.6, -9.0], "spread": [4.2, 3.4, 2.9, 2.5]}}]}, "run_times": ["r²SCAN+rVV10 relaxation in our DFT code, with the learned potential PET-MAD choosing the steps, 6 runs (115 to 124 atoms): 79 to 357 s each on 16 vCPUs (AMD EPYC, Intel Xeon).", "r²SCAN+rVV10 single point in our DFT code, with a search for lower electronic states, 9 runs (115 to 124 atoms): 112 to 390 s each on 16 vCPUs (AMD EPYC, Intel Xeon).", "r²SCAN+rVV10 relaxation of a molecule in our DFT code, with the learned potential PET-MAD choosing the steps, 2 runs (3 to 9 atoms): 14 to 31 s each on 8 vCPUs (AMD EPYC).", "r²SCAN+rVV10 single point of a molecule in our DFT code, with a search for lower electronic states, 2 runs (3 to 9 atoms): 15 to 31 s each on 8 vCPUs (AMD EPYC).", "search for the step's paths with the learned potential PET-MAD and D3(BJ) (124 atoms): 6,671 s on 32 vCPUs (AMD EPYC).", "r²SCAN+rVV10 search for saddles and their ends in our DFT code, with the learned potential PET-MAD choosing the steps (124 atoms): 1,775 s on 16 vCPUs (Intel Xeon).", "anneals by molecular dynamics, and relaxations with a learned potential, and not DFT (115 atoms): 76 s on one shared H100.", "rev-vdW-DF2 single point of a molecule in our DFT code, with a search for lower electronic states, 2 runs (3 to 9 atoms): 9 to 36 s each on 8 vCPUs (AMD EPYC, Intel Xeon).", "optB88-vdW single point of a molecule in our DFT code, with a search for lower electronic states, 2 runs (3 to 9 atoms): 16 to 36 s each on 8 vCPUs (AMD EPYC, Intel Xeon).", "HSE06-D3(BJ) single point of a molecule in our DFT code, with a search for lower electronic states, 2 runs (3 to 9 atoms): 10 to 43 s each on 8 vCPUs (AMD EPYC, Intel Xeon).", "ωB97M-V single point of a molecule in our DFT code, with a search for lower electronic states, 2 runs (3 to 9 atoms): 44 to 118 s each on 8 vCPUs (AMD EPYC, Intel Xeon).", "rev-vdW-DF2 single point in our DFT code, with a search for lower electronic states (121 atoms): 52 s on 16 vCPUs (AMD EPYC).", "optB88-vdW single point in our DFT code, with a search for lower electronic states (121 atoms): 70 s on 16 vCPUs (AMD EPYC).", "HSE06-D3(BJ) single point in our DFT code, with a search for lower electronic states (121 atoms): 682 s on 16 vCPUs (AMD EPYC).", "ωB97M-V single point in our DFT code, with a search for lower electronic states (121 atoms): 1,675 s on 16 vCPUs (AMD EPYC).", "rev-vdW-DF2 single points on 4 structures in our DFT code, with a search for lower electronic states (124 atoms): 640 s on 16 vCPUs (AMD EPYC).", "optB88-vdW single points on 4 structures in our DFT code, with a search for lower electronic states (124 atoms): 493 s on 16 vCPUs (Intel Xeon).", "HSE06-D3(BJ) single points on 4 structures in our DFT code, with a search for lower electronic states (124 atoms): 2,652 s on 16 vCPUs (AMD EPYC).", "ωB97M-V single points on 4 structures in our DFT code, with a search for lower electronic states (124 atoms): 6,136 s on 16 vCPUs (AMD EPYC).", "r²SCAN+rVV10 force constants by finite differences in our DFT code, 7 runs (115 to 124 atoms): 274 to 3,597 s each on 16 vCPUs (AMD EPYC, Intel Xeon).", "r²SCAN+rVV10 force constants by finite differences in our DFT code, 2 runs (3 to 9 atoms): 57 to 287 s each on 8 vCPUs (AMD EPYC)."]}